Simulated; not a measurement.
{"series": "H₂ molecules in amorphous InGaZnO₄", "what_changes": "the site", "about": "These values are gathered from the members' own records, and the series may have further members that aren't given here. A pair of members is compared in the methods that have both. The methods disagree on it if two put it in opposite orders, each by more than any stated margin, and it's otherwise too close to tell if one is within that margin. Signs are counted likewise. A percentage is null where the mean size is within the margin. Agreement between methods doesn't show that they're right.", "quantities": [{"quantity": "the formation energy at charge 0, where H₂ stays whole, in eV", "methods_and_checks": ["Plane-wave PAW DFT, in periodic amorphous cells of about 72 metal atoms that a learned potential quenched and r²SCAN relaxed. r²SCAN found the structures, and the hybrids are single points there. DD-PBE0 has 1/ε∞ of exact exchange, and HISS is a double range-separated hybrid. \"HSE06, relaxed\" is no single point, but has each structure converged again in HSE06. At each charge DFT relaxed starting structures about the site, and for a full shell that stayed there a learned potential proposed more. The lowest form at the site was taken, which needn't be the lowest in the cell. Where hops were searched, it then settled, step by step, into any lower minimum that it reaches with its electrons kept, either over less than 0.2 eV or, if that minimum is no hop away, by a way no higher than its lowest hop. Values are for the settled form unless they say otherwise. Only intact H₂ was searched, and a split pair may lie lower. Its turning is treated as a harmonic vibration, which is crude in a wide void. A formation energy has the Fermi level at the conduction edge, counts O from ½O₂ and H from ½H₂ at rest, and has Kumagai and Oba's correction for a charge's images. A level (q/q′) is the Fermi level at which those charges tie. Levels are counted from the same method's conduction edge in the perfect cell, with its atoms at rest, so a negative one is in the gap and a positive one in the band. A site that has no such form, as one that traps nothing, has no value. From each method's conduction edge, 29 levels lay on average 0.57 eV higher in r²SCAN than in the RPA with G₀W₀'s edge, and 0.40 higher in HSE06 (19 and 14% of G₀W₀'s gap). DD-PBE0's and HISS's differed from the RPA's by 2 and 5% of it (root mean squares), though their gaps are 17% wider. In a larger sample r²SCAN's offset from the RPA was about 60% greater in Ga₂O₃ than in In-rich films, and HSE06's 35% (from seven and eight levels), so both probably understate a fall in levels with Ga. Shallow forms may ionise in a larger cell, and are commonest in films with little Ga. We found no measured energy of H₂ in such a film, so that is unchecked. In crystalline ZnO, r²SCAN's harmonic H–H stretch was 1.4% under the one that measured lines imply."], "members": [{"member": "cell 1, site 133", "r²SCAN": -0.06, "HSE06": 0.02, "DD-PBE0": 0.02, "HISS": 0.0, "HSE06, relaxed": 0.02}, {"member": "cell 2, site 86", "r²SCAN": 0.1, "HSE06": 0.24, "DD-PBE0": 0.24, "HISS": 0.25, "HSE06, relaxed": 0.24}, {"member": "cell 3, site 118", "r²SCAN": 0.04, "HSE06": 0.13, "DD-PBE0": 0.12, "HISS": 0.07, "HSE06, relaxed": 0.15}, {"member": "cell 4, site 75", "r²SCAN": 0.03, "HSE06": 0.12, "DD-PBE0": 0.11, "HISS": 0.05, "HSE06, relaxed": 0.13}, {"member": "cell 5, site 86", "r²SCAN": 0.1, "HSE06": 0.22, "DD-PBE0": 0.2, "HISS": 0.15, "HSE06, relaxed": 0.22}, {"member": "cell 6, site 111", "r²SCAN": 0.18, "HSE06": 0.29, "DD-PBE0": 0.27, "HISS": 0.2, "HSE06, relaxed": 0.28}, {"member": "cell 7, site 95", "r²SCAN": 0.15, "HSE06": 0.26, "DD-PBE0": 0.24, "HISS": 0.19, "HSE06, relaxed": 0.27}, {"member": "cell 8, site 85", "r²SCAN": 0.16, "HSE06": 0.28, "DD-PBE0": 0.26, "HISS": 0.2, "HSE06, relaxed": 0.28}], "agreement": {"margin": 0.05, "all methods": {"on_each_member's_sign": {"agree": 5, "disagree": 0, "too_close_to_tell": 3}, "on_each_pair's_order": {"agree": 16, "disagree": 0, "too_close_to_tell": 12}}, "HSE06 against r²SCAN": {"on_each_member's_sign": {"agree": 5, "disagree": 0, "too_close_to_tell": 3}, "on_each_pair's_order": {"agree": 19, "disagree": 0, "too_close_to_tell": 9}, "mean_difference": 0.107, "mean_absolute_difference_as_percent_of_the_mean_size": 104.9, "mean_absolute_difference_in_changes_between_members_as_percent_of_their_mean_size": 24.8}, "DD-PBE0 against r²SCAN": {"on_each_member's_sign": {"agree": 5, "disagree": 0, "too_close_to_tell": 3}, "on_each_pair's_order": {"agree": 19, "disagree": 0, "too_close_to_tell": 9}, "mean_difference": 0.095, "mean_absolute_difference_as_percent_of_the_mean_size": 92.7, "mean_absolute_difference_in_changes_between_members_as_percent_of_their_mean_size": 21.8}, "HISS against r²SCAN": {"on_each_member's_sign": {"agree": 5, "disagree": 0, "too_close_to_tell": 3}, "on_each_pair's_order": {"agree": 16, "disagree": 0, "too_close_to_tell": 12}, "mean_difference": 0.0513, "mean_absolute_difference_as_percent_of_the_mean_size": 50.0, "mean_absolute_difference_in_changes_between_members_as_percent_of_their_mean_size": 44.0}, "HSE06, relaxed against r²SCAN": {"on_each_member's_sign": {"agree": 5, "disagree": 0, "too_close_to_tell": 3}, "on_each_pair's_order": {"agree": 19, "disagree": 0, "too_close_to_tell": 9}, "mean_difference": 0.111, "mean_absolute_difference_as_percent_of_the_mean_size": 108.5, "mean_absolute_difference_in_changes_between_members_as_percent_of_their_mean_size": 22.2}}}, {"quantity": "the barrier of the lowest hop found at charge 0 (from H₂ to one H on metal and a hydroxyl), in eV", "methods_and_checks": ["Plane-wave PAW DFT, in periodic amorphous cells of about 72 metal atoms that a learned potential quenched and r²SCAN relaxed. r²SCAN found the structures, and the hybrids are single points there. DD-PBE0 has 1/ε∞ of exact exchange, and HISS is a double range-separated hybrid. \"HSE06, relaxed\" is no single point, but has each structure converged again in HSE06. At each charge DFT relaxed starting structures about the site, and for a full shell that stayed there a learned potential proposed more. The lowest form at the site was taken, which needn't be the lowest in the cell. Where hops were searched, it then settled, step by step, into any lower minimum that it reaches with its electrons kept, either over less than 0.2 eV or, if that minimum is no hop away, by a way no higher than its lowest hop. Values are for the settled form unless they say otherwise. Only intact H₂ was searched, and a split pair may lie lower. Its turning is treated as a harmonic vibration, which is crude in a wide void. A hop moves an O or H by over 1.5 Å to another site, or changes what an H is bonded to. It keeps any trapped electrons at every minimum and saddle on its way, and in r²SCAN has a barrier back of at least 0.15 eV. Its barrier is r²SCAN's highest saddle over the start, with no zero-point energy or correction for images. Where it has several, those within 0.1 eV of that one were tested too, and some lower ones, as where its prefactor is large. Its rate adds the waiting time over any of them that lengthens the wait by a quarter or more in some method. An untested one may still be the slowest. A rate is along that one way, and counts no time in any minimum but the start. A hop's end may fall further. A single hop may be undone, so these aren't the activation energies of diffusion. A hop is a site's lowest of its sort in r²SCAN, even where the defect would sooner ionise. A site has no value where none of that sort was converged, and may have none where its search suggests a lower one, so those that have one needn't be typical. Nor has it one in a method in which the hop is shallow, with a filled level at its start or a counted saddle over the conduction edge or within 0.3 eV of it. Against the RPA at the same structures, 36 barriers of defects with H were on average 12% lower in r²SCAN, and 7 to 8% in HSE06 and DD-PBE0, while HISS's scattered by 12%. For 24 of bare vacancies, the root mean square difference was 5% in HSE06 and DD-PBE0, 10% in r²SCAN and 14% in HISS. Converged again in cells eight times as large, in r²SCAN at the lower cutoff, 61 barriers moved by 0.10 eV (root mean square; 12% of their mean), and most where the defect rearranges the film widely. Nine more had saddles whose filled level lay over r²SCAN's conduction edge or within 0.3 eV of it, and at least four of those ionised. Even with their electrons kept at the defect, the nine fell by 25% on average (17% in HSE06 at those structures), and two by over 75%. We found no measured barrier or rate that is known to be this defect's, so these values are unchecked. Models of films' anneals and transistors' drift that were built on like calculations have missed their tests against measurements."], "members": [{"member": "cell 1, site 133", "r²SCAN": 0.72, "HSE06": 0.71, "DD-PBE0": 0.73, "HISS": 0.84, "HSE06, relaxed": 0.7}, {"member": "cell 2, site 86", "r²SCAN": 0.58, "HSE06": 0.58, "DD-PBE0": 0.58, "HISS": 0.63, "HSE06, relaxed": 0.59}, {"member": "cell 3, site 118", "r²SCAN": 0.65, "HSE06": 0.67, "DD-PBE0": 0.69, "HISS": 0.8, "HSE06, relaxed": 0.67}, {"member": "cell 4, site 75", "r²SCAN": 0.44, "HSE06": 0.44, "DD-PBE0": 0.46, "HISS": 0.52, "HSE06, relaxed": 0.45}, {"member": "cell 5, site 86", "r²SCAN": 0.48, "HSE06": 0.51, "DD-PBE0": 0.53, "HISS": 0.61, "HSE06, relaxed": 0.5}, {"member": "cell 6, site 111", "r²SCAN": 0.39, "HSE06": 0.38, "DD-PBE0": 0.39, "HISS": 0.49, "HSE06, relaxed": 0.37}, {"member": "cell 7, site 95", "r²SCAN": 0.42, "HSE06": 0.33, "DD-PBE0": 0.31, "HISS": 0.27, "HSE06, relaxed": 0.34}, {"member": "cell 8, site 85", "r²SCAN": 0.43, "HSE06": 0.42, "DD-PBE0": 0.43, "HISS": 0.5, "HSE06, relaxed": 0.42}], "agreement": {"margin": 0.05, "all methods": {"on_each_member's_sign": {"agree": 8, "disagree": 0}, "on_each_pair's_order": {"agree": 18, "disagree": 0, "too_close_to_tell": 10}}, "HSE06 against r²SCAN": {"on_each_member's_sign": {"agree": 8, "disagree": 0}, "on_each_pair's_order": {"agree": 19, "disagree": 0, "too_close_to_tell": 9}, "mean_difference": -0.00875, "mean_absolute_difference_as_percent_of_the_mean_size": 4.1, "mean_absolute_difference_in_changes_between_members_as_percent_of_their_mean_size": 26.1}, "DD-PBE0 against r²SCAN": {"on_each_member's_sign": {"agree": 8, "disagree": 0}, "on_each_pair's_order": {"agree": 18, "disagree": 0, "too_close_to_tell": 10}, "mean_difference": 0.00125, "mean_absolute_difference_as_percent_of_the_mean_size": 5.6, "mean_absolute_difference_in_changes_between_members_as_percent_of_their_mean_size": 35.2}, "HISS against r²SCAN": {"on_each_member's_sign": {"agree": 8, "disagree": 0}, "on_each_pair's_order": {"agree": 18, "disagree": 0, "too_close_to_tell": 10}, "mean_difference": 0.0688, "mean_absolute_difference_as_percent_of_the_mean_size": 20.7, "mean_absolute_difference_in_changes_between_members_as_percent_of_their_mean_size": 67.6}, "HSE06, relaxed against r²SCAN": {"on_each_member's_sign": {"agree": 8, "disagree": 0}, "on_each_pair's_order": {"agree": 19, "disagree": 0, "too_close_to_tell": 9}, "mean_difference": -0.00875, "mean_absolute_difference_as_percent_of_the_mean_size": 4.6, "mean_absolute_difference_in_changes_between_members_as_percent_of_their_mean_size": 25.6}}}, {"quantity": "the barrier of the lowest hop found at charge 0 (H₂ moves to another place), in eV", "methods_and_checks": ["Plane-wave PAW DFT, in periodic amorphous cells of about 72 metal atoms that a learned potential quenched and r²SCAN relaxed. r²SCAN found the structures, and the hybrids are single points there. DD-PBE0 has 1/ε∞ of exact exchange, and HISS is a double range-separated hybrid. \"HSE06, relaxed\" is no single point, but has each structure converged again in HSE06. At each charge DFT relaxed starting structures about the site, and for a full shell that stayed there a learned potential proposed more. The lowest form at the site was taken, which needn't be the lowest in the cell. Where hops were searched, it then settled, step by step, into any lower minimum that it reaches with its electrons kept, either over less than 0.2 eV or, if that minimum is no hop away, by a way no higher than its lowest hop. Values are for the settled form unless they say otherwise. Only intact H₂ was searched, and a split pair may lie lower. Its turning is treated as a harmonic vibration, which is crude in a wide void. A hop moves an O or H by over 1.5 Å to another site, or changes what an H is bonded to. It keeps any trapped electrons at every minimum and saddle on its way, and in r²SCAN has a barrier back of at least 0.15 eV. Its barrier is r²SCAN's highest saddle over the start, with no zero-point energy or correction for images. Where it has several, those within 0.1 eV of that one were tested too, and some lower ones, as where its prefactor is large. Its rate adds the waiting time over any of them that lengthens the wait by a quarter or more in some method. An untested one may still be the slowest. A rate is along that one way, and counts no time in any minimum but the start. A hop's end may fall further. A single hop may be undone, so these aren't the activation energies of diffusion. A hop is a site's lowest of its sort in r²SCAN, even where the defect would sooner ionise. A site has no value where none of that sort was converged, and may have none where its search suggests a lower one, so those that have one needn't be typical. Nor has it one in a method in which the hop is shallow, with a filled level at its start or a counted saddle over the conduction edge or within 0.3 eV of it. Against the RPA at the same structures, 36 barriers of defects with H were on average 12% lower in r²SCAN, and 7 to 8% in HSE06 and DD-PBE0, while HISS's scattered by 12%. For 24 of bare vacancies, the root mean square difference was 5% in HSE06 and DD-PBE0, 10% in r²SCAN and 14% in HISS. Converged again in cells eight times as large, in r²SCAN at the lower cutoff, 61 barriers moved by 0.10 eV (root mean square; 12% of their mean), and most where the defect rearranges the film widely. Nine more had saddles whose filled level lay over r²SCAN's conduction edge or within 0.3 eV of it, and at least four of those ionised. Even with their electrons kept at the defect, the nine fell by 25% on average (17% in HSE06 at those structures), and two by over 75%. We found no measured barrier or rate that is known to be this defect's, so these values are unchecked. Models of films' anneals and transistors' drift that were built on like calculations have missed their tests against measurements."], "members": [{"member": "cell 1, site 133", "r²SCAN": 1.62, "HSE06": 1.7, "DD-PBE0": 1.71, "HISS": 1.85, "HSE06, relaxed": 1.67}, {"member": "cell 2, site 86", "r²SCAN": 0.88, "HSE06": 0.87, "DD-PBE0": 0.86, "HISS": 0.84, "HSE06, relaxed": 0.88}, {"member": "cell 3, site 118", "r²SCAN": 1.04, "HSE06": 1.07, "DD-PBE0": 1.07, "HISS": 1.1, "HSE06, relaxed": 1.07}, {"member": "cell 4, site 75", "r²SCAN": 0.97, "HSE06": 0.97, "DD-PBE0": 0.96, "HISS": 1.0, "HSE06, relaxed": 0.97}, {"member": "cell 5, site 86", "r²SCAN": 0.75, "HSE06": 0.75, "DD-PBE0": 0.75, "HISS": 0.79, "HSE06, relaxed": 0.75}, {"member": "cell 6, site 111", "r²SCAN": 1.17, "HSE06": 1.18, "DD-PBE0": 1.19, "HISS": 1.29, "HSE06, relaxed": 1.18}, {"member": "cell 7, site 95", "r²SCAN": 0.65, "HSE06": 0.53, "DD-PBE0": 0.51, "HISS": 0.41, "HSE06, relaxed": 0.55}, {"member": "cell 8, site 85", "r²SCAN": 0.23, "HSE06": 0.21, "DD-PBE0": 0.21, "HISS": 0.21, "HSE06, relaxed": 0.21}], "agreement": {"margin": 0.05, "all methods": {"on_each_member's_sign": {"agree": 8, "disagree": 0}, "on_each_pair's_order": {"agree": 27, "disagree": 0, "too_close_to_tell": 1}}, "HSE06 against r²SCAN": {"on_each_member's_sign": {"agree": 8, "disagree": 0}, "on_each_pair's_order": {"agree": 28, "disagree": 0}, "mean_difference": -0.00375, "mean_absolute_difference_as_percent_of_the_mean_size": 3.7, "mean_absolute_difference_in_changes_between_members_as_percent_of_their_mean_size": 12.9}, "DD-PBE0 against r²SCAN": {"on_each_member's_sign": {"agree": 8, "disagree": 0}, "on_each_pair's_order": {"agree": 28, "disagree": 0}, "mean_difference": -0.00625, "mean_absolute_difference_as_percent_of_the_mean_size": 4.5, "mean_absolute_difference_in_changes_between_members_as_percent_of_their_mean_size": 15.0}, "HISS against r²SCAN": {"on_each_member's_sign": {"agree": 8, "disagree": 0}, "on_each_pair's_order": {"agree": 27, "disagree": 0, "too_close_to_tell": 1}, "mean_difference": 0.0225, "mean_absolute_difference_as_percent_of_the_mean_size": 10.7, "mean_absolute_difference_in_changes_between_members_as_percent_of_their_mean_size": 32.7}, "HSE06, relaxed against r²SCAN": {"on_each_member's_sign": {"agree": 8, "disagree": 0}, "on_each_pair's_order": {"agree": 28, "disagree": 0}, "mean_difference": -0.00375, "mean_absolute_difference_as_percent_of_the_mean_size": 2.9, "mean_absolute_difference_in_changes_between_members_as_percent_of_their_mean_size": 10.0}}}]}